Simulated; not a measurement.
{"formula": "Sc6Co5", "space_group": "Immm", "property": "plasma frequency and Fermi velocity", "method": {"name": "r²SCAN", "program": "The DFT code and BoltzTraP2 26.3.1", "known_error": "In our tests on 28 metals, its plasma frequencies missed the measured ones by 13% in the median and were mostly too high, most of all in the magnets Fe and FeSn, at 1.7 and 2.6 times the measured."}, "notes": ["BoltzTraP2 interpolated the bands from 264 irreducible k-points. The sums over the Fermi surface are at 300 K, without spin–orbit coupling. The plasma frequency is Drude's, unscreened. All electrons are taken to have one mean free path λ, which isn't calculated. Correlations that make electrons heavier are left out.", "These are the figures of the magnetic order that is given, and can change much with that order.", "The remaining notes are on the crystal's structure and ground state.", "r²SCAN puts the magnetic metals Cr, Fe and Co too low in energy beside many of their compounds, so one that has been made can seem unstable, most of all where that element is among its competing phases.", "r²SCAN can give a metal moments that are too large, or that the real one lacks, and can choose the wrong order."], "structure": {"cell": {"a": 4.461, "b": 6.145, "c": 13.337}, "sites": [["Sc", "4g", 0, 0.2538, 0], ["Sc", "8l", 0, 0.2474, 0.3342], ["Co", "2b", 0, 0.5, 0.5], ["Co", "4i", 0, 0, 0.1649], ["Co", "4j", 0.5, 0, 0.3275]], "relaxed_in": "r²SCAN", "starting_structure": "a calculated one from the Alexandria database"}, "values": {"plasma_frequency_eV": 2.37, "rms_fermi_velocity_1e5_m_per_s": 3.02, "resistivity_times_mean_free_path_1e-16_ohm_m2": 29.3, "lowest_plasma_frequency_eV": 1.67, "highest_plasma_frequency_eV": 2.84, "resistivity_times_mean_free_path_along_best_axis_1e-16_ohm_m2": 23.7, "resistivity_times_mean_free_path_along_worst_axis_1e-16_ohm_m2": 51.0}, "ground_state": {"method": "r²SCAN", "program": "dft", "energy_above_hull_meV_per_atom": 60, "magnetic_order": "antiferromagnetic"}, "notes_on_the_results": {"notes": ["The plasma frequency is 2.84 eV along b, 2.45 along a and 1.67 along c, with a root mean square of 2.37. On their own k-mesh, these sums have 0.39 states per eV and atom at the Fermi level.", "The resistivity times λ is 23.7 × 10⁻¹⁶ Ω m² along a, 24.5 along b and 51.0 along c, with a harmonic mean of 29.3."]}, "run_times": {"this_property": ["r²SCAN single point with band energies, 5 runs (22 atoms, 252 k-points, spin-polarised): from 57 s (bands at 50 k-points) to 3.5 min (bands at 320 k-points) on 16 vCPUs (AMD EPYC), summing to 9.2 min.", "BoltzTraP2, band interpolation and Boltzmann transport, 3 runs (22 atoms): from 3 s (18 bands, 50 irreducible k-points) to 3 s (20 bands, 264 irreducible k-points) on 4 vCPUs (Intel Xeon), summing to 9 s.", "Together these used 2.5 vCPU-hours."]}}